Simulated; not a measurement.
{"material": "Ni₂Si on AlGaAs₂(110)", "family": "semiconductors under one contact", "design": {"semiconductor": "AlGaAs2", "face": "(110)", "contact": "Ni2Si"}, "name": "Ni₂Si on AlGaAs₂(110)", "semiconductor": "AlGaAs2", "semiconductor_face": "(110)", "contact": "Ni2Si", "contact_structure": "Co₂Si type", "contact_space_group": "Pnma", "spin": "none, so any magnetic order is left out", "terminating_element": null, "segregated_element": null, "method": "Periodic cells of alternating semiconductor and contact, each with two interfaces and its own orientation of the contact, which takes the strain. The learned potential PET-MAD chose each cell's endings and arrangement. Our DFT code then relaxed all but the semiconductor's middle in r²SCAN (PAW, 480 eV). A barrier joins r²SCAN's Fermi level to the bulk's HSE06 band edges through the electrostatic potential in that middle, with spin–orbit coupling in the valence edge. It and the interface energy are means of the cell's two interfaces. The interface energy is against the bulk semiconductor and the strained contact, whose strain energy is the learned potential's, at the chemical potentials given, which are in the middle of any range that is left free, and against the pure element for any added atoms. That with no reservoir has each cell at the potentials that favour it least, of those that the two crystals allow with the difference between the two mixed elements held as given. A relaxation has settled once its forces are under 0.12 eV/Å and the next step promises under 0.03 eV, or once they are under 0.35 eV/Å and two steps have gained under 0.03 eV.", "check_against_measurements": {"summary": "The calculated electron barriers were compared with 84 published values, for cleanly laid metals and a few silicides on 16 semiconductors, and their difference between two semiconductors under one contact was 0.42 eV off (root mean square), or 0.38 eV without two partly finished cases. Diamond, SiC, GaN and ZnO were then set aside, as their barriers had been 0.6 to 1.2 eV off in separate checks of changing the contact, and on the other eleven it was 0.30 eV off, against 0.58 eV for predicting none, with barriers that were 0.16 eV too low on average, and nearly 0.4 eV on ZnS, ZnTe and CdTe. The difference between two contacts on one III–V crystal was worse than predicting none, and so was that between two nitrides or other such compounds on Si or Ge. On Ge, counting a later comparison, six of the seven contacts that were calculated under 0.35 eV measure 0.49 to 0.60. The ordered alloys, InAs, GaSb, AlSb, AlP, BP, BAs, BeTe, CdSe, the polar faces of CdS, compound contacts on any of these but Si and Ge, hole barriers, interface energies and the effect of changing the face are unchecked.", "properties": {"electron barrier": {"bar": "missed, with an error in a change of 0.42 eV, against a bar of 0.40 and 1.50 for predicting no change, once two partly finished cases are counted", "least_change_taken_as_resolved": "0.45 eV"}}, "failed": {"a barrier's change between two contacts on one III–V crystal": "an error in a change of 0.22 eV, against a bar of 0.40 and 0.17 for predicting no change", "a barrier's change between two nitrides or other such compounds on Si or Ge": "an error in a change of 0.36 eV, against a bar of 0.40 and 0.26 for predicting no change"}}, "notes": ["arsenic's chemical potential is against its layers as r²SCAN relaxed them, which lie much further apart than in grey arsenic", "every interface is clean and at 0 K; the search lets the outer 3 to 4 Å of each crystal mix, which for a reactive metal can take up most or all of the contact, as that may be only 11 Å thick", "the search is short and can miss the lowest arrangement, and the barriers have no image lowering or band bending", "the k-mesh is shifted to leave out the zone's centre, so states at a band's very edge aren't sampled; a negative barrier means that the Fermi level lies in the band, and its size is rough", "VASP supplied the band edges' small steps from the k-mesh to the true extrema, and the spin–orbit shift", "the two mixed elements' chemical potentials differ as the energies of formation of AlAs and GaAs do, or as nearly as the contact allows", "AlGaAs₂ is an ordered crystal, which stands for the alloy with equal parts", "a parent compound's calculated gap is 0.2 to 0.4 eV too narrow, so this crystal's is probably narrower than the real alloy's"], "electron_barrier_eV": 0.83, "hole_barrier_eV": 0.91, "hse06_band_gap_eV": 1.74, "interface_energy_J_per_m2": 1.52, "interface_energy_with_no_reservoir_J_per_m2": 1.75, "values_are": "means over the cells", "cells_without_a_result": 0, "barrier_standard_error_eV": 0.1, "barrier_standard_error_is": "from the 0.14 eV by which such a contact's cells usually scatter", "chemical_potentials_against_the_elements_eV": {"Al": -0.79, "Ga": -0.45, "As": -0.45, "Ni": -0.4, "Si": -0.79}, "cells": [{"contact_face": "(010)", "contact_strains_percent": [-0.4, -0.9], "area_angstrom2": 68.3, "formula": "Al21As39Ga18Ni64Si31", "electron_barrier_eV": 0.74, "hole_barrier_eV": 1.0, "interface_energy_J_per_m2": 1.56, "rough_electron_barriers_at_the_semiconductors_upper_and_lower_faces_from_the_field_in_its_middle_eV": [0.8, 0.68], "k_mesh": [4, 4, 1], "largest_force_eV_per_angstrom": 0.073, "relaxation_settled": true, "thickest_mixed_layer_angstrom": 0.0, "contact_atoms": 95, "contact_atoms_over_3.6_angstrom_from_the_semiconductors": 68, "structure_from_the_learned_potential": {"lattice_angstrom": [[4.015, 5.667, 0.0], [-8.029, 5.667, 0.0], [-2.233, 2.76, 41.058]], "species": ["Ni", "Ni", "Ni", "Ni", "Ni", "Ni", "Ni", "Si", "Si", "Si", "Si", "Ni", "Ni", "Si", "Ni", "Si", "Si", "Ni", "Ni", "Ni", "Ni", "Ni", "Ni", "Al", "Al", "As", "As", "As", "Al", "As", "As", "As", "Ga", "Ga", "Ga", "Al", "Al", "Al", "As", "As", "As", "Ga", "As", "Ga", "As", "Ga", "As", "Al", "Al", "Al", "As", "As", "As", "Ga", "As", "Ga", "As", "Ga", "As", "Al", "Al", "Al", "As", "As", "As", "Ga", "As", "Ga", "As", "Ga", "As", "Al", "Al", "Al", "As", "As", "As", "Ga", "As", "Ga", "As", "Ga", "As", "As", "As", "As", "Al", "Al", "Al", "Ga", "Ga", "Ga", "As", "As", "As", "As", "As", "Al", "Al", "As", "Al", "Ni", "Ni", "Ni", "Ni", "Ni", "Si", "Ni", "Ni", "Si", "Si", "Si", "Ni", "Si", "Si", "Si", "Ni", "Si", "Ni", "Ni", "Ni", "Ni", "Ni", "Ni", "Ni", "Ni", "Ni", "Si", "Si", "Si", "Si", "Ni", "Ni", "Ni", "Ni", "Ni", "Ni", "Si", "Si", "Si", "Si", "Ni", "Ni", "Ni", "Ni", "Ni", "Ni", "Ni", "Ni", "Ni", "Ni", "Si", "Si", "Si", "Si", "Ni", "Ni", "Ni", "Ni", "Ni", "Ni", "Si", "Si", "Si", "Si", "Ni", "Ni", "Ni", "Ni", "Ni", "Ni", "Ni", "Ni"], "cartesian_positions_angstrom": [[-5.516, 5.11, -15.904], [1.592, 5.745, -15.885], [-2.181, 5.831, -15.908], [-0.259, 7.491, -15.84], [-4.192, 10.313, -15.811], [-2.513, 8.473, -15.805], [1.796, 3.161, -15.724], [-4.425, 7.162, -15.738], [0.159, 1.41, -15.711], [-0.396, 4.321, -15.662], [-3.53, 4.008, -15.64], [-1.884, 2.421, -15.221], [-6.146, 6.851, -14.248], [-2.725, 10.379, -14.05], [-3.972, 5.662, -13.979], [1.781, 4.578, -13.954], [-2.004, 6.914, -13.966], [-0.969, 8.936, -13.867], [0.307, 6.38, -13.793], [-3.948, 8.336, -13.744], [0.155, 2.896, -13.725], [3.406, 6.087, -13.74], [-1.757, 4.582, -13.75], [-2.07, 2.24, -12.664], [-6.003, 8.029, -12.254], [-0.048, 4.692, -12.203], [-3.692, 4.221, -12.127], [-4.369, 10.052, -11.98], [-2.205, 8.57, -11.942], [2.042, 7.206, -10.164], [-6.017, 7.009, -10.045], [-2.022, 7.099, -10.019], [-3.991, 5.594, -10.058], [0.075, 5.763, -9.966], [-4.083, 11.389, -9.878], [-2.004, 2.834, -8.058], [-6.031, 8.473, -8.042], [-2.003, 8.5, -8.006], [0.009, 4.244, -8.049], [-4.011, 4.228, -8.027], [-4.03, 9.87, -7.991], [-4.015, 5.667, -6.022], [-2.007, 7.089, -6.022], [4.015, 5.667, -6.022], [-6.022, 7.089, -6.022], [0.0, 5.667, -6.022], [-2.007, 1.422, -6.022], [-2.007, 8.5, -4.015], [2.007, 2.833, -4.015], [-2.007, 2.833, -4.015], [-4.015, 4.245, -4.015], [-4.015, 9.911, -4.015], [0.0, 4.245, -4.015], [-4.015, 5.667, -2.007], [-2.007, 7.089, -2.007], [4.015, 5.667, -2.007], [-6.022, 7.089, -2.007], [0.0, 5.667, -2.007], [-2.007, 1.422, -2.007], [-2.007, 8.5, 0.0], [-6.022, 8.5, 0.0], [-2.007, 2.833, 0.0], [-4.015, 4.245, 0.0], [-4.015, 9.911, 0.0], [0.0, 4.245, 0.0], [-4.015, 5.667, 2.007], [-2.007, 7.089, 2.007], [4.015, 5.667, 2.007], [-6.022, 7.089, 2.007], [0.0, 5.667, 2.007], [-2.007, 1.422, 2.007], [-2.007, 8.5, 4.015], [-6.022, 8.5, 4.015], [-2.007, 2.833, 4.015], [-4.015, 4.245, 4.015], [-4.015, 9.911, 4.015], [0.0, 4.245, 4.015], [-4.015, 5.667, 6.022], [-2.007, 7.089, 6.022], [4.015, 5.667, 6.022], [-6.022, 7.089, 6.022], [0.0, 5.667, 6.022], [-2.007, 1.422, 6.022], [-4.014, 9.867, 8.017], [-0.002, 4.248, 8.034], [-4.022, 4.249, 8.043], [-2.01, 2.856, 8.011], [-6.036, 8.482, 8.038], [-2.0, 8.482, 8.037], [-4.022, 11.31, 9.973], [-0.012, 5.746, 9.974], [-4.014, 5.666, 10.054], [2.039, 7.065, 9.996], [-6.037, 7.061, 10.064], [-2.042, 7.129, 10.098], [-3.84, 4.172, 12.02], [-0.045, 4.351, 12.022], [-2.004, 8.598, 12.079], [-6.067, 8.439, 12.077], [-4.059, 10.063, 12.139], [-1.857, 2.54, 12.132], [-0.512, 5.716, 13.997], [-4.417, 8.46, 13.975], [-3.958, 5.403, 13.998], [0.158, 2.477, 14.007], [3.327, 5.671, 14.09], [-5.986, 6.781, 14.09], [-0.642, 8.546, 14.108], [-2.503, 10.214, 14.129], [-2.466, 7.136, 14.136], [1.398, 4.485, 14.208], [-2.044, 4.052, 14.296], [1.589, 7.454, 14.294], [-0.236, 7.119, 15.882], [-4.193, 9.943, 15.887], [-5.081, 4.593, 15.911], [1.869, 2.979, 15.909], [-0.921, 1.72, 15.956], [-4.426, 6.856, 15.956], [-0.399, 4.0, 15.998], [-2.156, 5.784, 15.995], [-2.451, 8.418, 16.011], [-6.988, 6.236, 16.038], [1.576, 5.662, 16.066], [-3.111, 3.429, 16.129], [1.627, 7.455, 17.874], [-2.418, 10.235, 17.86], [-1.786, 4.086, 17.866], [-5.765, 6.865, 17.852], [1.374, 4.231, 17.834], [-2.694, 7.077, 17.856], [0.195, 2.286, 17.851], [-3.9, 5.13, 17.838], [-0.329, 5.849, 17.827], [-4.389, 8.689, 17.806], [3.336, 5.596, 17.842], [-0.733, 8.398, 17.886], [-0.997, 1.666, 19.705], [-5.055, 4.504, 19.727], [-0.142, 7.147, 19.712], [-4.161, 9.985, 19.694], [-0.377, 3.954, 19.706], [-4.391, 6.775, 19.716], [-2.984, 3.449, 19.719], [-6.958, 6.254, 19.715], [-2.085, 5.794, 19.704], [-6.1, 8.619, 19.708], [1.563, 5.56, 19.681], [-2.475, 8.391, 19.728], [1.59, 7.406, 21.525], [-2.401, 10.266, 21.618], [-1.754, 4.033, 21.574], [-5.772, 6.885, 21.576], [1.354, 4.253, 21.543], [-2.652, 7.045, 21.583], [0.164, 2.299, 21.574], [-3.854, 5.104, 21.602], [-0.347, 5.816, 21.568], [-4.328, 8.654, 21.548], [3.306, 5.597, 21.54], [-0.716, 8.416, 21.577], [-1.041, 1.645, 23.396], [-4.986, 4.509, 23.521], [-0.163, 7.126, 23.414], [-4.151, 10.001, 23.391], [-0.447, 3.97, 23.542], [-4.425, 6.738, 23.474], [-2.945, 3.396, 23.382], [-6.972, 6.283, 23.411], [-2.154, 5.785, 23.474], [-6.116, 8.648, 23.346], [1.52, 5.543, 23.423], [-2.474, 8.358, 23.449]]}, "structure_relaxed_in_r2scan": {"lattice_angstrom": [[4.015, 5.667, 0.0], [-8.029, 5.667, 0.0], [-2.246, 2.736, 41.046]], "species": ["Ni", "Ni", "Ni", "Ni", "Ni", "Ni", "Ni", "Si", "Si", "Si", "Si", "Ni", "Ni", "Si", "Ni", "Si", "Si", "Ni", "Ni", "Ni", "Ni", "Ni", "Ni", "Al", "Al", "As", "As", "As", "Al", "As", "As", "As", "Ga", "Ga", "Ga", "Al", "Al", "Al", "As", "As", "As", "Ga", "As", "Ga", "As", "Ga", "As", "Al", "Al", "Al", "As", "As", "As", "Ga", "As", "Ga", "As", "Ga", "As", "Al", "Al", "Al", "As", "As", "As", "Ga", "As", "Ga", "As", "Ga", "As", "Al", "Al", "Al", "As", "As", "As", "Ga", "As", "Ga", "As", "Ga", "As", "As", "As", "As", "Al", "Al", "Al", "Ga", "Ga", "Ga", "As", "As", "As", "As", "As", "Al", "Al", "As", "Al", "Ni", "Ni", "Ni", "Ni", "Ni", "Si", "Ni", "Ni", "Si", "Si", "Si", "Ni", "Si", "Si", "Si", "Ni", "Si", "Ni", "Ni", "Ni", "Ni", "Ni", "Ni", "Ni", "Ni", "Ni", "Si", "Si", "Si", "Si", "Ni", "Ni", "Ni", "Ni", "Ni", "Ni", "Si", "Si", "Si", "Si", "Ni", "Ni", "Ni", "Ni", "Ni", "Ni", "Ni", "Ni", "Ni", "Ni", "Si", "Si", "Si", "Si", "Ni", "Ni", "Ni", "Ni", "Ni", "Ni", "Si", "Si", "Si", "Si", "Ni", "Ni", "Ni", "Ni", "Ni", "Ni", "Ni", "Ni"], "cartesian_positions_angstrom": [[-5.48, 5.089, -15.884], [1.591, 5.724, -15.876], [-2.164, 5.842, -15.928], [-0.244, 7.514, -15.817], [-4.136, 10.355, -15.824], [-2.51, 8.465, -15.795], [1.852, 3.163, -15.708], [-4.448, 7.15, -15.741], [0.15, 1.48, -15.706], [-0.414, 4.305, -15.654], [-3.493, 4.029, -15.599], [-1.899, 2.411, -15.218], [-6.182, 6.807, -14.256], [-2.697, 10.34, -14.029], [-3.969, 5.702, -13.924], [1.763, 4.589, -13.942], [-2.001, 6.938, -13.994], [-0.929, 8.946, -13.838], [0.312, 6.38, -13.757], [-4.023, 8.355, -13.792], [0.155, 2.889, -13.716], [3.408, 6.067, -13.754], [-1.749, 4.615, -13.754], [-2.062, 2.236, -12.674], [-5.996, 7.994, -12.268], [-0.042, 4.676, -12.191], [-3.644, 4.2, -12.121], [-4.405, 10.036, -11.964], [-2.276, 8.562, -11.971], [2.037, 7.214, -10.155], [-6.024, 6.999, -10.039], [-2.039, 7.103, -10.023], [-4.0, 5.585, -10.074], [0.063, 5.774, -9.975], [-4.092, 11.392, -9.881], [-2.002, 2.839, -8.061], [-6.035, 8.473, -8.054], [-2.007, 8.504, -8.016], [0.008, 4.258, -8.041], [-4.011, 4.236, -8.02], [-4.033, 9.879, -7.988], [-4.015, 5.667, -6.022], [-2.007, 7.089, -6.022], [4.015, 5.667, -6.022], [-6.022, 7.089, -6.022], [0.0, 5.667, -6.022], [-2.007, 1.422, -6.022], [-2.007, 8.5, -4.015], [2.007, 2.833, -4.015], [-2.007, 2.833, -4.015], [-4.015, 4.245, -4.015], [-4.015, 9.911, -4.015], [0.0, 4.245, -4.015], [-4.015, 5.667, -2.007], [-2.007, 7.089, -2.007], [4.015, 5.667, -2.007], [-6.022, 7.089, -2.007], [0.0, 5.667, -2.007], [-2.007, 1.422, -2.007], [-2.007, 8.5, 0.0], [-6.022, 8.5, 0.0], [-2.007, 2.833, 0.0], [-4.015, 4.245, 0.0], [-4.015, 9.911, 0.0], [0.0, 4.245, 0.0], [-4.015, 5.667, 2.007], [-2.007, 7.089, 2.007], [4.015, 5.667, 2.007], [-6.022, 7.089, 2.007], [0.0, 5.667, 2.007], [-2.007, 1.422, 2.007], [-2.007, 8.5, 4.015], [-6.022, 8.5, 4.015], [-2.007, 2.833, 4.015], [-4.015, 4.245, 4.015], [-4.015, 9.911, 4.015], [0.0, 4.245, 4.015], [-4.015, 5.667, 6.022], [-2.007, 7.089, 6.022], [4.015, 5.667, 6.022], [-6.022, 7.089, 6.022], [0.0, 5.667, 6.022], [-2.007, 1.422, 6.022], [-4.01, 9.88, 8.012], [0.004, 4.262, 8.026], [-4.015, 4.27, 8.037], [-2.006, 2.865, 8.018], [-6.031, 8.491, 8.041], [-1.992, 8.498, 8.04], [-4.017, 11.317, 9.983], [0.004, 5.765, 9.968], [-4.003, 5.696, 10.057], [2.054, 7.078, 9.985], [-6.039, 7.075, 10.052], [-2.023, 7.151, 10.085], [-3.813, 4.148, 11.964], [-0.043, 4.391, 12.018], [-1.982, 8.617, 12.086], [-6.086, 8.445, 12.084], [-4.052, 10.047, 12.131], [-1.82, 2.564, 12.124], [-0.542, 5.719, 13.993], [-4.465, 8.53, 13.984], [-3.972, 5.423, 13.941], [0.131, 2.438, 13.996], [3.29, 5.629, 14.106], [-5.993, 6.79, 14.084], [-0.634, 8.556, 14.136], [-2.489, 10.208, 14.133], [-2.514, 7.18, 14.149], [1.342, 4.457, 14.214], [-2.104, 4.07, 14.295], [1.582, 7.473, 14.286], [-0.244, 7.117, 15.875], [-4.158, 9.94, 15.892], [-5.047, 4.571, 15.891], [1.873, 3.005, 15.953], [-0.926, 1.65, 15.949], [-4.44, 6.836, 15.945], [-0.452, 3.947, 15.987], [-2.159, 5.794, 15.992], [-2.45, 8.411, 16.042], [-6.977, 6.246, 16.033], [1.52, 5.646, 16.062], [-3.089, 3.404, 16.157], [1.639, 7.471, 17.895], [-2.395, 10.284, 17.872], [-1.809, 4.138, 17.87], [-5.785, 6.926, 17.838], [1.307, 4.226, 17.835], [-2.752, 7.068, 17.851], [0.167, 2.262, 17.85], [-3.912, 5.104, 17.834], [-0.32, 5.859, 17.825], [-4.364, 8.7, 17.814], [3.296, 5.559, 17.827], [-0.762, 8.364, 17.905], [-0.988, 1.588, 19.705], [-5.03, 4.433, 19.717], [-0.071, 7.145, 19.71], [-4.1, 9.994, 19.685], [-0.41, 3.893, 19.71], [-4.423, 6.716, 19.715], [-2.966, 3.465, 19.724], [-6.953, 6.285, 19.714], [-2.049, 5.84, 19.695], [-6.056, 8.662, 19.708], [1.539, 5.531, 19.686], [-2.498, 8.372, 19.73], [1.622, 7.446, 21.54], [-2.366, 10.317, 21.596], [-1.768, 4.079, 21.587], [-5.788, 6.956, 21.572], [1.269, 4.246, 21.553], [-2.692, 7.027, 21.591], [0.156, 2.259, 21.566], [-3.848, 5.073, 21.592], [-0.337, 5.839, 21.561], [-4.283, 8.662, 21.546], [3.268, 5.534, 21.551], [-0.744, 8.382, 21.571], [-0.994, 1.574, 23.402], [-4.988, 4.476, 23.522], [-0.109, 7.118, 23.424], [-4.074, 9.989, 23.396], [-0.456, 3.898, 23.524], [-4.424, 6.701, 23.443], [-2.962, 3.418, 23.388], [-6.927, 6.282, 23.413], [-2.098, 5.796, 23.466], [-6.08, 8.675, 23.318], [1.512, 5.527, 23.431], [-2.456, 8.334, 23.452]]}}, {"contact_face": "(001)", "contact_strains_percent": [-0.4, -6.1], "area_angstrom2": 68.3, "formula": "Al21As39Ga18Ni72Si32", "electron_barrier_eV": 0.93, "hole_barrier_eV": 0.81, "interface_energy_J_per_m2": 1.47, "k_mesh": [4, 4, 1], "largest_force_eV_per_angstrom": 0.101, "relaxation_settled": true, "thickest_mixed_layer_angstrom": 0.0, "contact_atoms": 104, "contact_atoms_over_3.6_angstrom_from_the_semiconductors": 72, "structure_from_the_learned_potential": {"lattice_angstrom": [[4.015, 5.667, 0.0], [-8.029, 5.667, 0.0], [-4.025, -1.421, 42.123]], "species": ["Si", "Si", "Si", "Si", "Ni", "Ni", "Ni", "Ni", "Ni", "Ni", "Ni", "Ni", "Si", "Si", "Si", "Si", "Ni", "Ni", "Ni", "Ni", "Ni", "Ni", "Ni", "Ni", "Al", "As", "Al", "As", "Al", "As", "As", "As", "Ga", "Ga", "As", "Ga", "Al", "Al", "As", "Al", "As", "As", "Ga", "As", "Ga", "As", "Ga", "As", "Al", "Al", "Al", "As", "As", "As", "Ga", "As", "Ga", "As", "Ga", "As", "Al", "Al", "Al", "As", "As", "As", "Ga", "As", "Ga", "As", "Ga", "As", "Al", "Al", "Al", "As", "As", "As", "Ga", "As", "Ga", "As", "Ga", "As", "As", "As", "Al", "As", "Al", "Al", "Ga", "As", "Ga", "Ga", "As", "As", "As", "Al", "As", "Al", "As", "Al", "Ni", "Ni", "Ni", "Ni", "Ni", "Ni", "Ni", "Ni", "Si", "Si", "Si", "Si", "Ni", "Ni", "Ni", "Ni", "Ni", "Ni", "Ni", "Ni", "Si", "Si", "Si", "Si", "Ni", "Ni", "Ni", "Ni", "Ni", "Ni", "Ni", "Ni", "Si", "Si", "Si", "Si", "Ni", "Ni", "Ni", "Ni", "Ni", "Ni", "Ni", "Ni", "Si", "Si", "Si", "Si", "Ni", "Ni", "Ni", "Ni", "Ni", "Ni", "Ni", "Ni", "Si", "Si", "Si", "Si", "Ni", "Ni", "Ni", "Ni", "Ni", "Ni", "Ni", "Ni", "Si", "Si", "Si", "Si", "Ni", "Ni", "Ni", "Ni", "Ni", "Ni", "Ni", "Ni"], "cartesian_positions_angstrom": [[-2.344, 9.24, -16.437], [1.622, 6.408, -16.426], [-0.35, 3.6, -16.405], [-4.327, 6.424, -16.35], [-6.526, 7.906, -16.088], [-4.498, 10.776, -16.084], [-2.369, 5.172, -16.0], [-0.515, 7.804, -15.967], [1.301, 4.545, -15.228], [-4.921, 4.659, -15.171], [-0.86, 1.777, -15.143], [-2.939, 7.627, -15.003], [-2.858, 3.232, -14.802], [-4.868, 8.878, -14.713], [-6.985, 6.126, -14.707], [-1.196, 6.361, -14.199], [-0.881, 4.122, -14.111], [1.01, 6.684, -14.099], [-4.987, 6.732, -13.687], [0.972, 2.61, -13.682], [-3.061, 5.246, -13.634], [3.059, 5.326, -13.599], [-0.675, 8.491, -13.51], [-2.649, 9.9, -13.474], [-1.27, 2.043, -12.703], [0.844, 4.752, -12.601], [-2.875, 7.614, -12.512], [-4.736, 4.755, -12.2], [-5.697, 8.073, -11.862], [-4.098, 9.949, -11.725], [-2.067, 6.959, -10.222], [-1.912, 1.607, -10.212], [0.131, 5.757, -10.254], [-4.102, 5.582, -9.886], [-6.037, 7.065, -9.738], [-4.042, 11.415, -9.807], [-2.033, 8.384, -8.12], [-1.944, 2.855, -8.076], [0.01, 4.355, -8.137], [-6.059, 8.604, -7.904], [-4.033, 4.116, -7.983], [-4.0, 9.868, -7.955], [-4.015, 5.667, -6.022], [-2.007, 7.089, -6.022], [4.015, 5.667, -6.022], [-6.022, 7.089, -6.022], [0.0, 5.667, -6.022], [-2.007, 1.422, -6.022], [-2.007, 8.5, -4.015], [2.007, 2.833, -4.015], [-2.007, 2.833, -4.015], [-4.015, 4.245, -4.015], [-4.015, 9.911, -4.015], [0.0, 4.245, -4.015], [-4.015, 5.667, -2.007], [-2.007, 7.089, -2.007], [4.015, 5.667, -2.007], [-6.022, 7.089, -2.007], [0.0, 5.667, -2.007], [-2.007, 1.422, -2.007], [-2.007, 8.5, 0.0], [-6.022, 8.5, 0.0], [-2.007, 2.833, 0.0], [-4.015, 4.245, 0.0], [-4.015, 9.911, 0.0], [0.0, 4.245, 0.0], [-4.015, 5.667, 2.007], [-2.007, 7.089, 2.007], [4.015, 5.667, 2.007], [-6.022, 7.089, 2.007], [0.0, 5.667, 2.007], [-2.007, 1.422, 2.007], [-2.007, 8.5, 4.015], [-6.022, 8.5, 4.015], [-2.007, 2.833, 4.015], [-4.015, 4.245, 4.015], [-4.015, 9.911, 4.015], [0.0, 4.245, 4.015], [-4.015, 5.667, 6.022], [-2.007, 7.089, 6.022], [4.015, 5.667, 6.022], [-6.022, 7.089, 6.022], [0.0, 5.667, 6.022], [-2.007, 1.422, 6.022], [-4.004, 9.869, 7.955], [-4.037, 4.116, 7.982], [-6.062, 8.603, 7.905], [0.006, 4.352, 8.136], [-1.949, 2.852, 8.076], [-2.037, 8.386, 8.119], [-4.047, 11.417, 9.807], [-6.043, 7.065, 9.738], [-4.105, 5.586, 9.882], [0.124, 5.751, 10.251], [-1.92, 1.605, 10.217], [-2.071, 6.961, 10.222], [-4.101, 9.945, 11.724], [-5.704, 8.072, 11.864], [-4.738, 4.755, 12.194], [-2.881, 7.614, 12.514], [0.83, 4.747, 12.597], [-1.276, 2.046, 12.706], [-2.65, 9.903, 13.47], [-0.678, 8.491, 13.506], [3.046, 5.316, 13.599], [-3.068, 5.242, 13.633], [0.967, 2.612, 13.686], [-4.996, 6.729, 13.692], [1.002, 6.678, 14.102], [-0.886, 4.125, 14.119], [-1.205, 6.363, 14.202], [-6.999, 6.124, 14.705], [-4.875, 8.874, 14.717], [-2.864, 3.229, 14.8], [-2.948, 7.625, 15.006], [-0.868, 1.774, 15.143], [-4.929, 4.655, 15.174], [1.294, 4.542, 15.235], [-0.524, 7.804, 15.967], [-2.379, 5.17, 15.999], [-6.533, 7.898, 16.091], [-4.502, 10.772, 16.089], [-4.338, 6.422, 16.352], [-0.356, 3.592, 16.407], [1.617, 6.405, 16.429], [-2.354, 9.238, 16.442], [-4.386, 8.54, 17.139], [-0.342, 5.692, 17.257], [-6.368, 5.71, 17.164], [-2.383, 2.883, 17.146], [-2.374, 7.127, 17.593], [1.674, 4.272, 17.71], [-4.339, 4.277, 17.613], [-0.364, 1.451, 17.662], [-6.366, 7.799, 18.46], [-2.344, 5.004, 18.429], [-4.326, 10.65, 18.45], [-0.354, 7.811, 18.412], [-4.46, 6.484, 18.738], [-0.467, 3.645, 18.769], [-2.445, 9.302, 18.766], [1.549, 6.493, 18.778], [-4.738, 8.796, 19.716], [-0.708, 5.954, 19.743], [-6.723, 5.946, 19.734], [-2.74, 3.134, 19.701], [-2.834, 7.445, 20.013], [1.187, 4.613, 20.028], [-4.814, 4.613, 19.992], [-0.827, 1.786, 20.033], [1.181, 2.482, 20.851], [-2.824, 5.33, 20.832], [3.198, 5.327, 20.853], [-0.83, 8.153, 20.827], [-4.839, 6.744, 21.276], [-0.824, 3.905, 21.296], [-2.829, 9.573, 21.276], [1.184, 6.741, 21.295], [-4.815, 8.861, 22.119], [-0.832, 6.04, 22.102], [-6.838, 6.022, 22.121], [-2.841, 3.204, 22.089], [-2.748, 7.388, 22.42], [1.309, 4.526, 22.397], [-4.732, 4.544, 22.367], [-0.717, 1.706, 22.421], [-6.457, 7.886, 23.361], [-2.472, 5.077, 23.346], [-4.459, 10.728, 23.388], [-0.472, 7.9, 23.354], [-4.376, 6.398, 23.702], [-0.312, 3.564, 23.681], [-2.351, 9.258, 23.685], [1.664, 6.381, 23.671], [-4.341, 8.526, 24.513], [-0.367, 5.703, 24.463], [-6.39, 5.713, 24.533], [-2.346, 2.857, 24.415], [-2.385, 7.131, 24.974], [1.658, 4.293, 24.967], [-4.362, 4.276, 24.857], [-0.374, 1.456, 24.991]]}, "structure_relaxed_in_r2scan": {"lattice_angstrom": [[4.015, 5.667, 0.0], [-8.029, 5.667, 0.0], [-3.977, -1.455, 42.124]], "species": ["Si", "Si", "Si", "Si", "Ni", "Ni", "Ni", "Ni", "Ni", "Ni", "Ni", "Ni", "Si", "Si", "Si", "Si", "Ni", "Ni", "Ni", "Ni", "Ni", "Ni", "Ni", "Ni", "Al", "As", "Al", "As", "Al", "As", "As", "As", "Ga", "Ga", "As", "Ga", "Al", "Al", "As", "Al", "As", "As", "Ga", "As", "Ga", "As", "Ga", "As", "Al", "Al", "Al", "As", "As", "As", "Ga", "As", "Ga", "As", "Ga", "As", "Al", "Al", "Al", "As", "As", "As", "Ga", "As", "Ga", "As", "Ga", "As", "Al", "Al", "Al", "As", "As", "As", "Ga", "As", "Ga", "As", "Ga", "As", "As", "As", "Al", "As", "Al", "Al", "Ga", "As", "Ga", "Ga", "As", "As", "As", "Al", "As", "Al", "As", "Al", "Ni", "Ni", "Ni", "Ni", "Ni", "Ni", "Ni", "Ni", "Si", "Si", "Si", "Si", "Ni", "Ni", "Ni", "Ni", "Ni", "Ni", "Ni", "Ni", "Si", "Si", "Si", "Si", "Ni", "Ni", "Ni", "Ni", "Ni", "Ni", "Ni", "Ni", "Si", "Si", "Si", "Si", "Ni", "Ni", "Ni", "Ni", "Ni", "Ni", "Ni", "Ni", "Si", "Si", "Si", "Si", "Ni", "Ni", "Ni", "Ni", "Ni", "Ni", "Ni", "Ni", "Si", "Si", "Si", "Si", "Ni", "Ni", "Ni", "Ni", "Ni", "Ni", "Ni", "Ni", "Si", "Si", "Si", "Si", "Ni", "Ni", "Ni", "Ni", "Ni", "Ni", "Ni", "Ni"], "cartesian_positions_angstrom": [[-2.313, 9.219, -16.447], [1.68, 6.375, -16.465], [-0.29, 3.559, -16.454], [-4.312, 6.413, -16.378], [-6.49, 7.876, -16.073], [-4.463, 10.763, -16.078], [-2.408, 5.172, -15.994], [-0.519, 7.834, -15.952], [1.314, 4.539, -15.276], [-4.92, 4.673, -15.16], [-0.851, 1.786, -15.171], [-2.96, 7.625, -15.005], [-2.854, 3.23, -14.783], [-4.875, 8.883, -14.698], [-7.0, 6.135, -14.677], [-1.202, 6.365, -14.215], [-0.86, 4.128, -14.164], [1.01, 6.663, -14.138], [-4.989, 6.708, -13.656], [0.986, 2.606, -13.677], [-3.052, 5.237, -13.632], [3.061, 5.333, -13.605], [-0.674, 8.487, -13.517], [-2.638, 9.914, -13.448], [-1.288, 2.063, -12.739], [0.828, 4.748, -12.623], [-2.851, 7.601, -12.52], [-4.727, 4.75, -12.188], [-5.704, 8.073, -11.842], [-4.123, 9.97, -11.721], [-2.091, 6.965, -10.202], [-1.926, 1.634, -10.229], [0.125, 5.77, -10.274], [-4.108, 5.564, -9.874], [-6.041, 7.053, -9.72], [-4.068, 11.432, -9.807], [-2.048, 8.39, -8.117], [-1.949, 2.857, -8.078], [0.004, 4.371, -8.135], [-6.069, 8.608, -7.908], [-4.041, 4.114, -7.959], [-4.009, 9.883, -7.952], [-4.015, 5.667, -6.022], [-2.007, 7.089, -6.022], [4.015, 5.667, -6.022], [-6.022, 7.089, -6.022], [0.0, 5.667, -6.022], [-2.007, 1.422, -6.022], [-2.007, 8.5, -4.015], [2.007, 2.833, -4.015], [-2.007, 2.833, -4.015], [-4.015, 4.245, -4.015], [-4.015, 9.911, -4.015], [0.0, 4.245, -4.015], [-4.015, 5.667, -2.007], [-2.007, 7.089, -2.007], [4.015, 5.667, -2.007], [-6.022, 7.089, -2.007], [0.0, 5.667, -2.007], [-2.007, 1.422, -2.007], [-2.007, 8.5, 0.0], [-6.022, 8.5, 0.0], [-2.007, 2.833, 0.0], [-4.015, 4.245, 0.0], [-4.015, 9.911, 0.0], [0.0, 4.245, 0.0], [-4.015, 5.667, 2.007], [-2.007, 7.089, 2.007], [4.015, 5.667, 2.007], [-6.022, 7.089, 2.007], [0.0, 5.667, 2.007], [-2.007, 1.422, 2.007], [-2.007, 8.5, 4.015], [-6.022, 8.5, 4.015], [-2.007, 2.833, 4.015], [-4.015, 4.245, 4.015], [-4.015, 9.911, 4.015], [0.0, 4.245, 4.015], [-4.015, 5.667, 6.022], [-2.007, 7.089, 6.022], [4.015, 5.667, 6.022], [-6.022, 7.089, 6.022], [0.0, 5.667, 6.022], [-2.007, 1.422, 6.022], [-4.011, 9.881, 7.952], [-4.042, 4.111, 7.956], [-6.069, 8.605, 7.91], [0.002, 4.367, 8.135], [-1.951, 2.852, 8.08], [-2.049, 8.388, 8.118], [-4.069, 11.428, 9.809], [-6.042, 7.049, 9.721], [-4.107, 5.562, 9.87], [0.121, 5.764, 10.274], [-1.929, 1.626, 10.231], [-2.092, 6.962, 10.2], [-4.119, 9.961, 11.721], [-5.701, 8.067, 11.844], [-4.714, 4.734, 12.181], [-2.849, 7.594, 12.52], [0.834, 4.736, 12.624], [-1.285, 2.054, 12.743], [-2.626, 9.911, 13.439], [-0.67, 8.478, 13.519], [3.07, 5.321, 13.607], [-3.051, 5.227, 13.638], [0.99, 2.591, 13.679], [-4.985, 6.694, 13.653], [1.016, 6.65, 14.141], [-0.854, 4.115, 14.167], [-1.196, 6.353, 14.206], [-6.992, 6.121, 14.683], [-4.871, 8.867, 14.699], [-2.85, 3.219, 14.786], [-2.952, 7.613, 15.003], [-0.843, 1.77, 15.171], [-4.916, 4.658, 15.164], [1.322, 4.523, 15.277], [-0.509, 7.808, 15.954], [-2.388, 5.158, 15.995], [-6.481, 7.859, 16.079], [-4.453, 10.745, 16.083], [-4.296, 6.396, 16.379], [-0.277, 3.538, 16.456], [1.694, 6.357, 16.466], [-2.299, 9.196, 16.455], [-4.347, 8.522, 17.132], [-0.295, 5.659, 17.212], [-6.333, 5.677, 17.145], [-2.346, 2.861, 17.103], [-2.347, 7.108, 17.647], [1.7, 4.258, 17.807], [-4.317, 4.265, 17.655], [-0.339, 1.436, 17.741], [-6.297, 7.753, 18.393], [-2.284, 4.962, 18.356], [-4.264, 10.606, 18.393], [-0.3, 7.775, 18.336], [-4.433, 6.462, 18.765], [-0.465, 3.638, 18.815], [-2.415, 9.287, 18.79], [1.555, 6.5, 18.814], [-4.782, 8.828, 19.694], [-0.783, 6.014, 19.713], [-6.776, 5.985, 19.711], [-2.814, 3.185, 19.679], [-2.935, 7.521, 20.076], [1.068, 4.703, 20.086], [-4.921, 4.688, 20.057], [-0.953, 1.874, 20.107], [1.105, 2.539, 20.761], [-2.903, 5.385, 20.776], [3.123, 5.383, 20.767], [-0.906, 8.216, 20.78], [-4.909, 6.795, 21.343], [-0.901, 3.967, 21.367], [-2.898, 9.626, 21.351], [1.102, 6.797, 21.37], [-4.926, 8.938, 22.041], [-0.948, 6.123, 22.041], [-6.94, 6.099, 22.055], [-2.952, 3.288, 22.031], [-2.809, 7.432, 22.449], [1.257, 4.566, 22.414], [-4.799, 4.598, 22.406], [-0.757, 1.737, 22.439], [-6.413, 7.867, 23.337], [-2.452, 5.07, 23.317], [-4.42, 10.693, 23.359], [-0.453, 7.888, 23.318], [-4.3, 6.347, 23.79], [-0.234, 3.511, 23.739], [-2.273, 9.204, 23.77], [1.753, 6.321, 23.742], [-4.301, 8.5, 24.469], [-0.32, 5.674, 24.381], [-6.346, 5.681, 24.477], [-2.299, 2.826, 24.316], [-2.323, 7.093, 25.025], [1.715, 4.245, 24.979], [-4.296, 4.232, 24.924], [-0.31, 1.422, 24.992]]}}], "notes_on_the_results": {"notes": ["the search could add or remove atoms at the chemical potentials given, as if from a reservoir, and the interface energy includes what that gained; had the two crystals been their only source, with pure elements left over or the alloy's proportions shifted, the same cells would give 1.75 J/m², or less if those elements reacted in turn"]}, "run_times": ["structure search with the learned potential PET-MAD, 2 runs (173 to 182 atoms): 876 to 1,018 s each on 16 vCPUs (AMD EPYC).", "r²SCAN relaxation in our DFT code, 2 runs (173 to 182 atoms): 235 to 526 s each on 16 vCPUs (AMD EPYC, Intel Xeon).", "r²SCAN single point in our DFT code (173 atoms): 466 s on 60 vCPUs (AMD EPYC).", "r²SCAN single point in our DFT code (182 atoms): 430 s on 60 vCPUs (AMD EPYC)."]}